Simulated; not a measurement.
{"formula": "Rb3NaBr4", "space_group": "Cmmm", "property": "spin–orbit splittings at the band edges", "method": {"name": "r²SCAN with spin–orbit coupling", "program": "dft", "known_error": "In our tests on 11 semiconductors with no atom heavier than tellurium, r²SCAN's split-off energies were typically 5% under the measured ones (in Carrier and Wei, arXiv:cond-mat/0403409), while its gaps are usually too narrow, and its spin splittings have had only one test against measurement (Sakano et al., arXiv:1205.3005)."}, "notes": ["The bands, and so the gap, were made self-consistent with spin–orbit coupling, with no atom moved.", "The crystal has an inversion, which with time reversal keeps every level twofold, so no band's spins are split.", "The remaining notes are on the crystal's structure and ground state.", "The gap of a halide in r²SCAN+rVV10 is typically 25 to 35% too narrow, by our tests."], "caution": "Some of these results are doubtful; see the notes after them.", "values": {"r²SCAN_gap_without_the_coupling_eV": 4.79, "r²SCAN_gap_with_the_coupling_eV": 4.63, "valence_top_at": "Γ", "conduction_bottom_at": "Γ", "valence_spin_splitting_meV": 0, "valence_spin_splitting_coefficient_α_eV_Å": 0, "conduction_spin_splitting_meV": 0, "conduction_spin_splitting_coefficient_α_eV_Å": 0}, "structure": {"cell": {"a": 9.424, "b": 13.262, "c": 4.681}, "sites": [["Rb", "2a", 0, 0, 0], ["Rb", "4f", 0.25, 0.25, 0.5], ["Na", "2b", 0.5, 0, 0], ["Br", "4h", 0.2739, 0, 0.5], ["Br", "4i", 0, 0.2653, 0]], "relaxed_in": "r²SCAN+rVV10", "starting_structure": "a calculated one from the Alexandria database"}, "ground_state": {"method": "r²SCAN+rVV10", "program": "dft", "energy_above_hull_meV_per_atom": 37, "magnetic_order": "none"}, "notes_on_the_results": {"notes": ["Without the coupling, the valence edge at Γ has three levels within 9.6 meV. With it, the second pair of levels there lies 4.3 meV lower than the first, and the third 302 meV lower. The closest fit to one threefold level has a split-off energy of 300 meV. That doesn't count as a value, since without the coupling another level lies only 259 meV beyond them, and may be among those pairs.", "Without the coupling, the conduction edge isn't a threefold level that lies clear of the other bands, so it gets no split-off energy."]}, "run_times": {"this_property": ["r²SCAN single point, 2 runs (8 atoms): 7 s (32 k-points) and 11 s (120 k-points) on 4 vCPUs (Intel Xeon).", "r²SCAN single point with band energies, 2 runs (8 atoms, 32 k-points): 7 s (bands at 5 k-points) and 17 s (bands at 79 k-points) on 4 vCPUs (Intel Xeon).", "r²SCAN+SOC single point with band energies (8 atoms, 32 k-points, with a search for the band edges over many further k-points): 8 s on 16 vCPUs (Intel Xeon).", "Together these used 4.9 vCPU-minutes."]}}